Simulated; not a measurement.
{"material": "amorphous Sb₂₁As₁₀Se₆₉", "nominal_atomic_percent": {"As": 10.0, "Sb": 21.0, "Se": 69.0}, "how_its_cells_were_made": "A learned potential (a NEP) cooled 6 melts of about 100 atoms (starting temperature 1200 K) at 0.7 K/ps, under 0.3 GPa, and another, PET-MAD, annealed them. VASP, in r²SCAN+rVV10 without spin, then relaxed each glass's atoms and volume at 0 K. The melts were cooled under a load, which was chosen to bring six trial glasses near their measured densities. So fast a quench leaves more disorder than a real glass has, and the composition may really crystallise or unmix.", "cell": "Number 3 of 6. One cell's values scatter about the glass's.", "atoms_in_the_cell": {"As": 10, "Sb": 20, "Se": 67}, "structure": {"method": "A learned potential's quench, last relaxed in r²SCAN+rVV10 by our DFT code.", "cubic_cell_side_angstrom": 14.256, "positions_angstrom": {"As": [[12.48, 11.14, 10.97], [11.15, 11.5, 5.68], [0.8, 6.76, 4.59], [4.89, 4.27, 0.46], [10.49, 8.24, 7.42], [2.63, 14.16, 10.62], [2.54, 2.15, 8.16], [3.91, 8.4, 6.05], [12.05, 4.33, 5.42], [6.37, 3.54, 3.12]], "Sb": [[1.45, 10.49, 3.95], [6.45, 0.96, 10.49], [10.88, 7.58, 12.18], [12.09, 3.71, 1.68], [12.68, 4.25, 12.04], [9.05, 4.35, 11.2], [5.9, 11.59, 13.78], [8.82, 9.85, 2.22], [13.87, 1.69, 4.4], [9.8, 0.34, 8.6], [11.87, 8.27, 3.68], [7.11, 11.86, 9.3], [6.25, 5.37, 6.71], [6.8, 8.29, 9.36], [5.64, 7.08, 2.76], [1.61, 10.56, 13.11], [0.36, 7.45, 11.14], [4.68, 13.37, 2.71], [12.85, 12.65, 0.26], [1.18, 4.65, 0.26]], "Se": [[6.95, 12.06, 3.28], [3.97, 9.54, 3.91], [12.75, 10.69, 7.35], [10.8, 5.13, 3.6], [7.93, 2.17, 8.64], [4.86, 13.96, 13.08], [12.54, 6.24, 13.79], [2.08, 7.98, 12.95], [6.83, 8.8, 0.98], [10.63, 1.12, 6.16], [9.39, 8.93, 9.48], [7.26, 3.05, 12.74], [11.82, 13.14, 12.17], [7.01, 5.74, 9.35], [1.93, 12.46, 5.67], [1.11, 13.58, 13.96], [8.63, 12.67, 7.34], [3.76, 5.2, 7.58], [10.34, 4.53, 7.14], [5.45, 4.51, 12.37], [2.97, 2.83, 0.37], [6.31, 7.93, 6.01], [6.48, 8.54, 11.95], [3.85, 11.48, 1.19], [8.25, 13.3, 11.13], [0.6, 0.3, 11.89], [4.4, 10.34, 7.44], [4.61, 4.72, 4.29], [0.97, 4.94, 11.41], [1.55, 0.3, 3.29], [12.61, 14.1, 6.03], [1.95, 7.93, 9.1], [13.08, 2.85, 8.15], [12.32, 10.91, 3.65], [3.06, 2.01, 4.14], [11.5, 5.92, 10.24], [4.88, 10.4, 11.72], [12.6, 2.17, 10.3], [3.91, 6.41, 0.83], [5.63, 0.7, 0.81], [8.88, 13.36, 0.5], [0.63, 11.05, 10.73], [6.5, 0.72, 4.94], [9.24, 6.43, 6.34], [0.17, 4.15, 2.82], [8.74, 13.53, 2.82], [8.65, 6.44, 12.78], [14.16, 7.71, 2.55], [13.53, 10.18, 14.23], [11.91, 1.32, 2.77], [0.89, 3.94, 8.0], [10.52, 8.03, 1.46], [9.51, 9.59, 5.69], [4.38, 1.15, 5.93], [13.22, 6.34, 6.13], [0.89, 8.87, 5.88], [1.18, 0.23, 8.71], [7.62, 5.43, 2.34], [3.84, 6.59, 9.52], [5.2, 13.55, 8.83], [2.29, 11.29, 7.7], [12.39, 12.44, 8.93], [10.5, 2.97, 12.91], [9.85, 11.19, 0.21], [3.5, 2.21, 10.4], [7.72, 2.73, 4.98], [13.85, 2.67, 13.83]]}}, "density": {"method": "The volume that VASP's r²SCAN+rVV10 gave after the learned potential's quench.", "known_error": "It was about 4% under the measured density in 32 chalcogenide glasses and films.", "g_per_cm3": 4.86}, "thermal_conductivity": {"method": "Calculated by the harmonic theory of Allen and Feldman, in r²SCAN+rVV10 without spin, by our plane-wave PAW DFT code. That relaxed the cell's atoms again at its volume, to 0.003 eV/Å, and found its force constants by perturbation theory, at 300 eV and Γ. They were interpolated to 4×4×4 wavevectors. The long-ranged forces of the Born charges are left out in this cell, where the filled and empty levels at that k-point, which may be a defect's, lie within 0.5 eV, and the levels there are smeared by 0.05 eV. A mode's diffusivity sums its couplings to the others by the heat flux, and we gave that sum's delta function a Gaussian's standard deviation of 0.35 meV, which is four spacings of the lower half of the modes. The modes have Bose–Einstein statistics, and the structure is frozen at every temperature. Anharmonicity, the long free paths of sound waves, any electrons' heat and a film's interfaces are left out.", "known_error": "It usually reads low, and it failed its check on changes. For about 35 chalcogenide glasses and films at room temperature, it gave a median of about 0.75 of the measured value, and 0.6 to 1.15 for eight in ten. Most bulk selenides read about 0.7, as did Ge₂Sb₂Te₅, the best-measured film, while one laboratory's films and two Te-rich glasses mostly read high. It followed the changes among bulk Ge–Ga–Se glasses, but among like tellurides it did worse than assuming none. Other temperatures are unchecked, and many such glasses soften or crystallise below 600 K.", "at_300_k_w_per_m_k": 0.157, "along_x_y_and_z_at_300_k_w_per_m_k": [0.174, 0.153, 0.143], "by_temperature_w_per_m_k": {"100 K": 0.145, "150 K": 0.152, "200 K": 0.155, "250 K": 0.156, "300 K": 0.157, "400 K": 0.158, "500 K": 0.158, "600 K": 0.158}}, "run_times": ["r²SCAN+rVV10 relaxation, perturbation theory and Allen–Feldman sums in our DFT code (97 atoms): 946 s on 16 vCPUs (AMD EPYC)."]}